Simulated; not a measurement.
{"formula": "Nb3Br8", "space_group": "R-3m", "property": "the optical frequencies, with the atoms that move in each", "method": {"name": "lattice dynamics at Γ, starting from the crystal as relaxed in r²SCAN+D3", "program": "our DFT code", "run_in": "r²SCAN+D3", "as_run": ["Our DFT code calculated the vibrations at Γ from displacements in r²SCAN+D3, for the relaxed crystal, in its magnetic order."], "in_general": "The harmonic frequencies at the zone centre of the primitive cell are calculated in the ground state's own method and magnetic order, for a metal or an insulator. They leave out the longitudinal shift, anharmonicity and the rest of the zone, so they can't show that a crystal is stable. Against 15 or more crystals' measurements, r²SCAN's and HSE06's highest frequency was typically 2 or 3% off, more if soft. Our DFT code gives the force constants, or VASP the forces on displaced atoms, from which our own scripts take them. The scripts impose the crystal's symmetry and the acoustic sum rule, and find the modes."}, "notes": ["Our DFT code calculated the vibrations at Γ from displacements in r²SCAN+D3, for the relaxed crystal, in its magnetic order."], "caution": "Some of these results are doubtful; see the notes after them.", "values": {"lowest_optical_vibration_at_Γ_in_cm⁻¹": 19, "highest_vibration_at_Γ_without_the_longitudinal_shift_in_cm⁻¹": 308}, "structure": {"cell": {"a": 7.089, "c": 39.169}, "sites": [["Nb", "18h", 0.1343, 0.8657, 0.4154], ["Br", "6c", 0, 0, 0.2152], ["Br", "6c", 0, 0, 0.3649], ["Br", "18h", 0.1637, 0.8363, 0.9545], ["Br", "18h", 0.1665, 0.8335, 0.5399]], "relaxed_in": "r²SCAN+D3", "starting_structure": "a measured one from the Crystallography Open Database"}, "notes_on_the_results": {"notes": ["Optical vibrations at Γ in cm⁻¹, each with the element that has the largest share of its kinetic energy: 19 (×2, 68% Br), 43 (68% Br), 71 (×2, 98% Br), 72 (×2, 99% Br), 85 (×2, 91% Br), 89 (73% Br), 91 (×2, 89% Br), 92 (72% Br), 117 (×2, 86% Br), 119 (×2, 87% Br), 120 (98% Br), 120 (97% Br), 126 (99% Br), 128 (99% Br), 132 (×2, 88% Br), 132 (×2, 89% Br), 138 (100% Br), 140 (94% Br), 140 (99% Br), 142 (92% Br), 146 (×2, 92% Br), 147 (×2, 91% Br), 158 (×2, 89% Br), 159 (×2, 86% Br), 171 (96% Br), 171 (96% Br), 177 (×2, 94% Br), 177 (×2, 95% Br), 196 (87% Br), 200 (×2, 59% Nb), 200 (×2, 60% Nb), 201 (88% Br), 215 (72% Nb), 216 (71% Nb), 248 (×2, 79% Nb), 249 (×2, 78% Nb), 277 (81% Nb), 278 (83% Nb), 278 (×2, 69% Nb), 280 (×2, 69% Nb), 302 (61% Nb), 308 (60% Nb). In a polar crystal these are the transverse frequencies.", "The lowest frequency is too near zero to tell whether the crystal would distort, since for such a vibration a real one under 20 cm⁻¹ can't be told from an imaginary one.", "Each element's frequency in cm⁻¹, if one of its atoms moved in every primitive cell, all in step, with the other atoms held, as a root mean square over sites and directions: Nb 220 and Br 149. The root mean square of all the frequencies at Γ, with the three acoustic ones as zero, is 171 cm⁻¹."], "on_the_method": {"caveats": ["The lowest frequency is too near zero to tell whether the crystal would distort, since for such a vibration a real one under 20 cm⁻¹ can't be told from an imaginary one."]}}, "run_times": {"this_calculation": ["Our DFT code, r²SCAN+D3 finite-difference Γ-point phonons with their ground state, 2 runs (22 atoms, spin-polarised): 18 min (81 k-points) and 74 min (338 k-points) on 16 vCPUs."]}}